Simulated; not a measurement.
{"formula": "KTiBr3", "space_group": "P1", "property": "electric field gradients and quadrupole couplings", "method": {"name": "r²SCAN+U+rVV10 (U = 1.4 eV on Ti)", "program": "dft", "known_error": "In our tests on 74 crystals, none a known magnet or with a U, 83 quadrupole couplings lay typically 10% from the measured ones, but small ones can be far off, and in four salts with nearly degenerate d orbitals Fe's Mössbauer splittings were mostly 1.6 to 3 times too large."}, "notes": ["The gradients are for atoms at rest. Vzz is the tensor's principal value of largest size. A coupling is the size of eQVzz/h, for the isotope's tabulated quadrupole moment Q (Stone, IAEA, INDC(NDS)-0833, 2021). A site's number counts its element's sites in the structure's order.", "The gradients are those of the magnetic state, whose order, uneven filling of the orbitals or slight distortion can give a site a gradient or an asymmetry that the structure's symmetry forbids. Where it makes a site's atoms differ, the largest is given. An NQR line leaves out the hyperfine field of that order, which would split it.", "The remaining notes are on the crystal's structure and ground state.", "In our tests on five chlorides and bromides, the gap in r²SCAN with a U was up to 1.5 eV too narrow.", "r²SCAN+U+rVV10 can choose the wrong magnetic order, or give one to a crystal that really has none.", "With a U, an order of the d orbitals can distort a crystal far more than it really does."], "caution": "Some of these results are doubtful; see the notes after them.", "values": {"sites": {"K1": {"Vzz_1e21_V_per_m2": 0.85, "asymmetry": 0.9, "isotope": "39K", "quadrupole_coupling_size_MHz": 1.24, "highest_NQR_line_MHz": 0.698}, "K2": {"Vzz_1e21_V_per_m2": 0.82, "asymmetry": 0.8, "isotope": "39K", "quadrupole_coupling_size_MHz": 1.2, "highest_NQR_line_MHz": 0.658}, "K3": {"Vzz_1e21_V_per_m2": 0.91, "asymmetry": 0.79, "isotope": "39K", "quadrupole_coupling_size_MHz": 1.33, "highest_NQR_line_MHz": 0.729}, "K4": {"Vzz_1e21_V_per_m2": 0.84, "asymmetry": 0.81, "isotope": "39K", "quadrupole_coupling_size_MHz": 1.23, "highest_NQR_line_MHz": 0.679}, "K5": {"Vzz_1e21_V_per_m2": 0.85, "asymmetry": 1.0, "isotope": "39K", "quadrupole_coupling_size_MHz": 1.23, "highest_NQR_line_MHz": 0.711}, "K6": {"Vzz_1e21_V_per_m2": 0.88, "asymmetry": 0.73, "isotope": "39K", "quadrupole_coupling_size_MHz": 1.29, "highest_NQR_line_MHz": 0.699}, "Ti1": {"Vzz_1e21_V_per_m2": 4.46, "asymmetry": 0.87, "isotope": "49Ti", "quadrupole_coupling_size_MHz": 26.6, "highest_NQR_line_MHz": 5.25}, "Ti2": {"Vzz_1e21_V_per_m2": 4.46, "asymmetry": 0.87, "isotope": "49Ti", "quadrupole_coupling_size_MHz": 26.6, "highest_NQR_line_MHz": 5.24}, "Ti3": {"Vzz_1e21_V_per_m2": 4.47, "asymmetry": 0.86, "isotope": "49Ti", "quadrupole_coupling_size_MHz": 26.7, "highest_NQR_line_MHz": 5.26}, "Ti4": {"Vzz_1e21_V_per_m2": 4.44, "asymmetry": 0.88, "isotope": "49Ti", "quadrupole_coupling_size_MHz": 26.5, "highest_NQR_line_MHz": 5.21}, "Ti5": {"Vzz_1e21_V_per_m2": 4.44, "asymmetry": 0.88, "isotope": "49Ti", "quadrupole_coupling_size_MHz": 26.5, "highest_NQR_line_MHz": 5.21}, "Ti6": {"Vzz_1e21_V_per_m2": 4.46, "asymmetry": 0.88, "isotope": "49Ti", "quadrupole_coupling_size_MHz": 26.6, "highest_NQR_line_MHz": 5.23}, "Br1": {"Vzz_1e21_V_per_m2": -9.24, "asymmetry": 0.64, "Vzz_axis": "at 87° to its shortest bond (to Ti)", "isotope": "79Br", "quadrupole_coupling_size_MHz": 69.0, "highest_NQR_line_MHz": 36.8}, "Br2": {"Vzz_1e21_V_per_m2": -7.79, "asymmetry": 0.72, "Vzz_axis": "at 86° to its shortest bond (to Ti)", "isotope": "79Br", "quadrupole_coupling_size_MHz": 58.1, "highest_NQR_line_MHz": 31.5}, "Br3": {"Vzz_1e21_V_per_m2": -9.11, "asymmetry": 0.57, "Vzz_axis": "at 85° to its shortest bond (to Ti)", "isotope": "79Br", "quadrupole_coupling_size_MHz": 68.0, "highest_NQR_line_MHz": 35.8}, "Br4": {"Vzz_1e21_V_per_m2": -8.6, "asymmetry": 0.71, "Vzz_axis": "at 84° to its shortest bond (to Ti)", "isotope": "79Br", "quadrupole_coupling_size_MHz": 64.2, "highest_NQR_line_MHz": 34.7}, "Br5": {"Vzz_1e21_V_per_m2": -10.1, "asymmetry": 0.46, "Vzz_axis": "at 84° to its shortest bond (to Ti)", "isotope": "79Br", "quadrupole_coupling_size_MHz": 75.7, "highest_NQR_line_MHz": 39.2}, "Br6": {"Vzz_1e21_V_per_m2": -7.17, "asymmetry": 0.92, "Vzz_axis": "at 85° to its shortest bond (to Ti)", "isotope": "79Br", "quadrupole_coupling_size_MHz": 53.5, "highest_NQR_line_MHz": 30.3}, "Br7": {"Vzz_1e21_V_per_m2": -9.02, "asymmetry": 0.57, "Vzz_axis": "at 85° to its shortest bond (to Ti)", "isotope": "79Br", "quadrupole_coupling_size_MHz": 67.3, "highest_NQR_line_MHz": 35.4}, "Br8": {"Vzz_1e21_V_per_m2": -8.65, "asymmetry": 0.77, "Vzz_axis": "at 87° to its shortest bond (to Ti)", "isotope": "79Br", "quadrupole_coupling_size_MHz": 64.6, "highest_NQR_line_MHz": 35.3}, "Br9": {"Vzz_1e21_V_per_m2": -10.5, "asymmetry": 0.51, "Vzz_axis": "at 89° to its shortest bond (to Ti)", "isotope": "79Br", "quadrupole_coupling_size_MHz": 78.3, "highest_NQR_line_MHz": 40.8}, "Br10": {"Vzz_1e21_V_per_m2": -9.06, "asymmetry": 0.68, "Vzz_axis": "at 88° to its shortest bond (to Ti)", "isotope": "79Br", "quadrupole_coupling_size_MHz": 67.6, "highest_NQR_line_MHz": 36.3}, "Br11": {"Vzz_1e21_V_per_m2": -8.04, "asymmetry": 0.66, "Vzz_axis": "at 82° to its shortest bond (to Ti)", "isotope": "79Br", "quadrupole_coupling_size_MHz": 60.0, "highest_NQR_line_MHz": 32.1}, "Br12": {"Vzz_1e21_V_per_m2": -9.04, "asymmetry": 0.57, "Vzz_axis": "at 86° to its shortest bond (to Ti)", "isotope": "79Br", "quadrupole_coupling_size_MHz": 67.5, "highest_NQR_line_MHz": 35.5}, "Br13": {"Vzz_1e21_V_per_m2": -10.3, "asymmetry": 0.46, "Vzz_axis": "at 85° to its shortest bond (to Ti)", "isotope": "79Br", "quadrupole_coupling_size_MHz": 77.2, "highest_NQR_line_MHz": 39.9}, "Br14": {"Vzz_1e21_V_per_m2": -8.53, "asymmetry": 0.7, "Vzz_axis": "at 85° to its shortest bond (to Ti)", "isotope": "79Br", "quadrupole_coupling_size_MHz": 63.7, "highest_NQR_line_MHz": 34.4}, "Br15": {"Vzz_1e21_V_per_m2": -9.24, "asymmetry": 0.52, "Vzz_axis": "at 81° to its shortest bond (to Ti)", "isotope": "79Br", "quadrupole_coupling_size_MHz": 69.0, "highest_NQR_line_MHz": 36.0}, "Br16": {"Vzz_1e21_V_per_m2": -7.51, "asymmetry": 0.84, "Vzz_axis": "at 81° to its shortest bond (to Ti)", "isotope": "79Br", "quadrupole_coupling_size_MHz": 56.0, "highest_NQR_line_MHz": 31.1}, "Br17": {"Vzz_1e21_V_per_m2": -10.1, "asymmetry": 0.56, "Vzz_axis": "at 89° to its shortest bond (to Ti)", "isotope": "79Br", "quadrupole_coupling_size_MHz": 75.3, "highest_NQR_line_MHz": 39.5}, "Br18": {"Vzz_1e21_V_per_m2": -8.42, "asymmetry": 0.83, "Vzz_axis": "at 88° to its shortest bond (to Ti)", "isotope": "79Br", "quadrupole_coupling_size_MHz": 62.8, "highest_NQR_line_MHz": 34.8}}}, "structure": {"cell": {"a": 6.526, "b": 12.652, "c": 12.676, "alpha": 60.14, "beta": 89.93, "gamma": 89.94}, "sites": [["K", "1a", 0, 0, 0], ["K", "1a", 0.0006, 0.3114, 0.3479], ["K", "1a", 0.0021, 0.6487, 0.663], ["K", "1a", 0.4991, 0.6407, 0.34], ["K", "1a", 0.5006, 0.3283, 0.9923], ["K", "1a", 0.5034, 0.9918, 0.677], ["Ti", "1a", 0.138, 0.9854, 0.3363], ["Ti", "1a", 0.1387, 0.6534, 0.0031], ["Ti", "1a", 0.336, 0.3197, 0.6704], ["Ti", "1a", 0.6371, 0.653, 0.0041], ["Ti", "1a", 0.6396, 0.9861, 0.3361], ["Ti", "1a", 0.836, 0.3201, 0.6704], ["Br", "1a", 0.0844, 0.4969, 0.5077], ["Br", "1a", 0.0869, 0.1573, 0.6555], ["Br", "1a", 0.0895, 0.3073, 0.8466], ["Br", "1a", 0.3843, 0.4659, 0.1516], ["Br", "1a", 0.3859, 0.7982, 0.4775], ["Br", "1a", 0.3881, 0.6934, 0.8162], ["Br", "1a", 0.389, 0.0338, 0.1484], ["Br", "1a", 0.3889, 0.8008, 0.0442], ["Br", "1a", 0.3897, 0.1266, 0.384], ["Br", "1a", 0.585, 0.333, 0.4938], ["Br", "1a", 0.5862, 0.4831, 0.6842], ["Br", "1a", 0.5895, 0.1427, 0.8325], ["Br", "1a", 0.885, 0.5131, 0.9551], ["Br", "1a", 0.8852, 0.8386, 0.2952], ["Br", "1a", 0.8872, 0.6056, 0.1913], ["Br", "1a", 0.8881, 0.947, 0.5232], ["Br", "1a", 0.8897, 0.8411, 0.8627], ["Br", "1a", 0.8907, 0.1732, 0.188]], "relaxed_in": "r²SCAN+U+rVV10 (U = 1.4 eV on Ti)", "starting_structure": "a calculated one from the Materials Project"}, "ground_state": {"method": "r²SCAN+U+rVV10", "program": "dft", "energy_above_hull_meV_per_atom": 0, "magnetic_order": "ferrimagnetic"}, "notes_on_the_results": {"notes": ["By Löwdin's projections, Br13's p orbital along the axis of Vzz holds 1.93 electrons, and the two across it 1.83 each on average; Br5's p orbital along the axis of Vzz holds 1.93 electrons, and the two across it 1.83 each on average; Br9's p orbital along the axis of Vzz holds 1.93 electrons, and the two across it 1.83 each on average. These counts move charge from anions to cations, so they compare only between sites with like neighbours, and to about 0.03 electron. In our tests an imbalance of under 0.2 electron followed the gradient poorly.", "Where the asymmetry is near 1, Vzz's sign and axis say little.", "The remaining notes are on the crystal's structure and ground state.", "The crystal's relaxation moved far from the starting structure.", "The crystal's structure is within 0.1 Å of space group P6_3.", "The crystal's relaxation began in space group P6_3 with 30 atoms in the primitive cell, and didn't keep that symmetry.", "Its opposed Ti moments are equal, as in an antiferromagnet, and it counts as ferrimagnetic only because no symmetry relates their sites.", "The electrons with a U may settle in several states, and this is the lowest that a search found in this cell."]}, "run_times": {"this_property": ["r²SCAN+U+rVV10 single point with electric field gradients (30 atoms, 48 k-points, spin-polarised): 4.1 min on 16 vCPUs (AMD EPYC).", "r²SCAN+U+rVV10 single point (30 atoms, 48 k-points, spin-polarised): 5.8 min on 16 vCPUs (AMD EPYC).", "Together these used 2.6 vCPU-hours."]}}